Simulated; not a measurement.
{"formula": "Mg4Pd2AgAu", "space_group": "R-3m", "property": "Bader charges", "method": {"name": "r²SCAN, with Bader's analysis of the density", "program": "our DFT code", "known_error": "In our tests on over 100 crystals, our DFT code's and VASP's mean charges of an element differed by 0.01 e in the median, and by about 0.3 e at most, in perchlorates, where our DFT code's match a calculation with all the electrons."}, "notes": ["A Bader charge is not an oxidation state: in a salt it's usually smaller, and in an alloy it also counts how the atoms share the space.", "Our own script averages the atoms' charges, and gives any maximum of the density on a bond between two like atoms of a non-metal or metalloid to those atoms.", "Electrons between the atoms, as in an electride, count as an atom's unless the density has a maximum there.", "The values leave out spin–orbit coupling."], "structure": {"cell": {"a": 4.552, "c": 22.31}, "sites": [["Mg", "6c", 0, 0, 0.1263], ["Mg", "6c", 0, 0, 0.3762], ["Pd", "6c", 0, 0, 0.2517], ["Ag", "3a", 0, 0, 0], ["Au", "3b", 0, 0, 0.5]], "relaxed_in": "r²SCAN", "starting_structure": "a calculated one from the Alexandria database"}, "values": {"mean_charges_e": {"Mg": 1.59, "Pd": -1.6, "Ag": -1.26, "Au": -1.91}, "mean_basin_volumes_Å3": {"Mg": 5.7, "Pd": 27.1, "Ag": 26.1, "Au": 30.2}}, "ground_state": {"method": "r²SCAN", "program": "our DFT code", "energy_above_hull_meV_per_atom": 12, "magnetic_order": "none"}, "run_times": {"this_property": ["Our DFT code, r²SCAN single point with Bader charges (8 atoms, 864 k-points): 24 s on 4 vCPUs (AMD EPYC)."]}}